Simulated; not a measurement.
{"formula": "Ba2ZnPaO6", "space_group": "Fm-3m", "property": "band gap", "method": {"name": "HSE06, without phonons or spin–orbit coupling", "program": "dft", "known_error": "In our tests HSE06 and r²SCAN disagreed on which magnets are half-metals, as on Co₂MnSi and Co₂FeSi, and we have no test of one spin's gap against measurement."}, "notes": ["HSE06 exaggerates a metal's splitting of the spins, and can make a half-metal of one that really has no such gap, or no moments.", "The calculation keeps the crystal's symmetry, so it could miss a gap that needs orbitals or charges to order, or atoms to pair.", "The remaining notes are on the crystal's structure and ground state.", "Few compounds of Pa have been made, so a missing competing phase is likelier than usual.", "Without a U, r²SCAN can turn an insulating oxide or halide with moments into a metal.", "r²SCAN can give a metal moments that are too large, or that the real one lacks, and can choose the wrong order."], "caution": "The crystal's structure or ground state is in some doubt; see the notes after the results.", "values": {"band_gap_eV": 0.0, "gap_of_one_spin_eV": 5.15, "sizes_of_the_largest_moments_within_atomic_spheres_μB": {"O": 0.15}}, "structure": {"cell": {"a": 8.431}, "sites": [["Ba", "8c", 0.25, 0.25, 0.25], ["Zn", "4a", 0, 0, 0], ["Pa", "4b", 0.5, 0.5, 0.5], ["O", "24e", 0.2465, 0, 0]], "relaxed_in": "r²SCAN", "starting_structure": "a calculated one from the Alexandria database"}, "ground_state": {"method": "r²SCAN", "program": "dft", "energy_above_hull_meV_per_atom": 52, "band_gap_eV": 0.0, "band_gap_with_spin_orbit_eV": 0.0, "magnetic_order": "ferromagnetic", "kind_of_order_is_decided_in_this_method": false}, "notes_on_the_results": {"notes": ["It is a half-metal in HSE06: the majority spin has a gap of 5.15 eV, with the Fermi level about 0.4 eV above the gap's lower edge.", "In r²SCAN it isn't a half-metal.", "The remaining notes are on the crystal's structure and ground state.", "The magnetic order is undecided, since a rougher run with opposed spins, which are slight within the atomic spheres, ended near or below parallel spins and wasn't followed up.", "Spin–orbit coupling takes the ground state's density of states at the Fermi level from 0.28 to 0.37 per eV per atom."]}, "run_times": {"this_property": ["HSE06 single point with band energies (10 atoms, 5×5×5 k-mesh, bands at 8 k-points, spin-polarised): 4.0 min on 16 vCPUs (Intel Xeon).", "PBEsol+U single point, 2 runs (10 atoms, 16 k-points, spin-polarised): 6 s each on 4 vCPUs (Intel Xeon).", "HSE06 single point (10 atoms, 5×5×5 k-mesh, spin-polarised): 1.9 min on 16 vCPUs (Intel Xeon).", "Together these used 95 vCPU-minutes."]}}